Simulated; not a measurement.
{"formula": "Cs2LiCuCl6", "space_group": "I4/mmm", "property": "refractive index and optical absorption", "method": {"name": "r²SCAN+rVV10 by independent particles, moved to HSE06's gap, without excitons, local fields, phonons or spin–orbit coupling", "program": "dft", "known_error": "In our tests on 54 crystals with direct gaps over 1.2 eV, it missed the refractive index measured below the gap by 3% on average, while Abbe numbers were about a quarter too high, and absorption near the edge was often only half the measured."}, "notes": ["Coordinates of k are in the reciprocal axes of the conventional cell."], "caution": "Some of these results are doubtful; see the notes after them.", "values": {"refractive_index_at_long_wavelengths": 2.27, "electronic_permittivity": 5.2, "refractive_index_at_589_nm": 0.88, "refractive_index_at_589_nm_by_polarisation": {"across c": 0.88, "along c": 0.87}, "birefringence_at_long_wavelengths": 0.493, "birefringence_at_589_nm": 0.012, "abbe_number": null, "onset_of_direct_absorption_at_1_per_μm_eV": 1.53, "onset_above_band_gap_eV": 0.13, "onset_of_direct_absorption_at_10_per_μm_eV": 1.69, "direct_absorption_at_589_nm_per_μm": 47, "efficiency_of_an_ideal_solar_cell_0.5_μm_thick_by_direct_absorption_percent": 26.2}, "structure": {"cell": {"a": 7.049, "c": 10.522}, "sites": [["Cs", "4d", 0, 0.5, 0.25], ["Li", "2a", 0, 0, 0], ["Cu", "2b", 0, 0, 0.5], ["Cl", "4e", 0, 0, 0.2144], ["Cl", "8h", 0.2802, 0.2802, 0]], "relaxed_in": "r²SCAN+rVV10", "starting_structure": "a calculated one, made by putting other elements into a structure from the Materials Project or the Crystallography Open Database and relaxing it with the learned potential PET-OMat"}, "ground_state": {"method": "r²SCAN+rVV10", "program": "dft", "energy_above_hull_meV_per_atom": 24, "magnetic_order": "none"}, "notes_on_the_results": {"notes": ["Every transition is moved up by 0.74 eV, which makes the least direct gap 1.51 eV, as in HSE06. The band gap in HSE06 is 1.40 eV, and without phonons nothing is absorbed between the two.", "The transition across r²SCAN+rVV10's least direct gap, at the zone-boundary point k = (0.5, 0.5, 0), is forbidden or nearly so: its Kane energy 2|p|²/m is under 0.01 eV. The first transition at that point whose mean Kane energy is 1 eV or more lies 2.95 eV higher.", "The polarisations' onsets lie close together: their spread, from where one reaches 1 per μm to where all do, is 0.01 eV.", "Up to 9 eV, the mean ε₂, smoothed by 0.1 eV, has peaks of 15 at 1.9 eV, 0.59 at 3.6 eV and 3.7 at 4.4 eV.", "Light of 589 nm lies above the direct gap, so the index there is the real part of a complex one, which we haven't tested and which can change fast with the wavelength. The mean index doesn't rise from 656 nm to 486, where it is 3.32 and 0.84, so it has no Abbe number.", "The mean indices, the absorption, its onsets and the efficiency are from n and k averaged over the three principal polarisations, whose permittivities are the eigenvalues of the complex tensor. The electronic permittivity is the mean of those eigenvalues in the static limit, and so needn't be the mean index squared. At 589 nm the three polarisations have indices of 0.87, 0.88 and 0.88, and coefficients 4πk/λ of 10, 66 and 66 per μm. Where the polarisations differ much, a real film or powder can be far from their mean, depending on its grains' size and orientation. For the second and third polarisations, ε₁ is negative, and a flat face would reflect 73% of the light, so the coefficient says how fast light dies away inside the crystal, and not how much of a beam is absorbed. Strong transitions at lower photon energies push at least one polarisation's ε₁ near or below zero there. Local fields and those transitions' lifetimes would move and weaken that resonance, so the values at this wavelength are only rough.", "Sunlight (AM1.5G) offers 33.0 mA/cm² above the band gap of 1.40 eV, of which a film 500 nm thick on a mirror, with no reflection at its front, absorbs 26.0 by direct transitions. With only the radiative loss of a perfect absorber with that gap, a film's efficiency would be 26.2%.", "At photon energies where a polarisation has a negative ε₁ and an ε₂ under 0.05, it reflects light and hardly absorbs it, so its k counts as zero in the absorption, the onsets and the efficiency.", "If this gap lies between the filled and the empty d levels of Cu, HSE06 may overstate it, since in pyrite it sets such levels over 1 eV farther apart than GW does (Zhang and Jiang, 2021, Front. Chem. 9, 747972). The onsets would then be too high, and the index too low.", "The onsets share the error of HSE06's gap. In our one test on a compound with trivalent Cu, Ag or Au, the mixed-valent AgO, HSE06's gap was a few tenths of an eV narrower than the measured one. But that measurement is probably of its wider, direct gap, so the test may show no error. HSE06 often overstates other metals' gaps between d levels.", "The remaining notes are on the crystal's structure and ground state.", "At its size, the gap in r²SCAN+rVV10 is typically 20 to 40% too narrow, by our tests, and can be under half the real one."]}, "run_times": {"this_property": ["HSE06 single point with band energies (10 atoms, 75 k-points, bands at 5 k-points): 25 s on 16 vCPUs (Intel Xeon).", "r²SCAN+rVV10 single point with independent-particle optics (10 atoms, 5×5×5 k-mesh, 89 bands, k·p interpolation between the k-points): 23 s on 4 vCPUs (Intel Xeon).", "r²SCAN+rVV10 single point with independent-particle optics (10 atoms, 5×5×5 k-mesh, 1 k-point for the optics, 16 empty bands): 32 s on 4 vCPUs (Intel Xeon).", "Together these used 10 vCPU-minutes."]}}